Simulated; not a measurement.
{"formula": "TiCl4", "space_group": "P2_1/c", "property": "relaxed structure and ground state", "method": {"name": "rev-vdW-DF2", "program": "VASP 6.6.1", "in_general": "The crystal is relaxed with density functional theory in VASP, a plane-wave PAW code, using rev-vdW-DF2, a nonlocal van der Waals functional, with spin. DFT starts from a learned potential's guess (PET-MAD or PET-OMat) where that lies near the starting structure, and from the starting structure too where the guess goes far. A few collinear magnetic orders are tried wherever a moment survives, and the relaxation keeps the starting symmetry unless such an order lowers it. All this is at 0 K, for perfectly ordered crystals, without zero-point energy, spin–orbit coupling or a Hubbard U. VASP gives the energies, forces and stresses, and our own optimiser moves the atoms and the cell, with the stress corrected for the finite cutoff."}, "structure": {"cell": {"a": 9.648, "b": 6.452, "c": 9.652, "beta": 102.12}, "sites": [["Ti", "4e", 0.2499, 0.078, 0.3687], ["Cl", "4e", 0.0681, 0.0765, 0.1912], ["Cl", "4e", 0.1924, 0.5801, 0.048], ["Cl", "4e", 0.3115, 0.1031, 0.9259], ["Cl", "4e", 0.4251, 0.584, 0.8053]], "relaxed_in": "rev-vdW-DF2", "starting_structure": "a measured one from the Crystallography Open Database", "before_relaxation": {"space_group": "P2_1/c", "cell": {"a": 9.67, "b": 6.474, "c": 9.682, "beta": 102.17}, "sites": [["Ti", "4e", 0.2491, 0.0767, 0.3667], ["Cl", "4e", 0.0686, 0.0749, 0.1911], ["Cl", "4e", 0.1932, 0.5797, 0.0447], ["Cl", "4e", 0.3102, 0.1077, 0.9235], ["Cl", "4e", 0.4228, 0.5833, 0.8043]]}}, "values": {"volume_Å3_per_atom": 29.37, "density_g_per_cm3": 2.14, "formation_energy_eV_per_atom": -1.745, "band_gap_eV": 3.22, "least_direct_gap_eV": 3.25, "magnetic_order": "none"}, "measured": ["Measured at 150 K: a = 9.670 Å, b = 6.474 Å, c = 9.682 Å and β = 102.17° (Dawson et al., Acta Crystallographica E, 2002; COD 2201249). The relaxed volume is 0.9% smaller. In the measured cell, the relaxed fractional coordinates put every atom within 0.04 Å of its measured place."], "notes_on_the_results": {"notes": ["Relaxed TiCl₄: space group P2_1/c, 20 atoms in the primitive cell, 29.37 Å³ per atom, 2.14 g/cm³", "Neighbours: Ti has 4 Cl at 2.18 Å [TiCl₄ tetrahedron]. Cl1 has 1 Ti at 2.18 Å. Cl2 has 1 Ti at 2.18 Å. Cl3 has 1 Ti at 2.18 Å. Cl4 has 1 Ti at 2.18 Å.", "The strongest bonds, judged by their lengths, form separate TiCl₄ groups, and the shortest contact between those is Cl–Cl at 3.68 Å.", "Formation energy: −1.745 eV per atom, from ω-Ti (space group P6/mmm; rev-vdW-DF2 puts this form 11 meV per atom lower than hcp Ti) and Cl₂ molecules.", "Magnetism: no moments survive from a start with parallel spins.", "Band gap (rev-vdW-DF2): 3.22 eV, indirect, from a point near k = (0.4, 0.03, 0.18) to the zone-boundary point k = (0, 0.5, 0.5). The least direct gap is 3.25 eV, at a point near k = (0, 0.43, 0). Here k is in the reciprocal axes of the conventional cell."]}, "run_times": {"this_calculation": ["VASP, rev-vdW-DF2 single point (20 atoms, 12 k-points, spin-polarised, light settings): 93 s on 32 vCPUs (AMD EPYC).", "The learned potential PET-OMat, finite-difference Hessian to precondition DFT's relaxation, 2 runs (20 atoms): 10 to 12 s each on 4 vCPUs (AMD EPYC).", "VASP, rev-vdW-DF2 relaxation, 2 runs (20 atoms): 5.2 min (12 k-points, 5 steps) and 7.8 min (36 k-points, 4 steps) on 32 vCPUs (Intel Xeon).", "VASP, rev-vdW-DF2 single point with band energies (20 atoms, 18 k-points, bands at 144 k-points): 8.5 min on 32 vCPUs (Intel Xeon).", "Together these used 12 vCPU-hours."]}}